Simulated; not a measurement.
{"formula": "ScNi6Si4", "space_group": "P-6m2", "property": "relaxed structure and formation energy", "method": {"name": "r²SCAN", "program": "dft", "known_error": "On alloys and other crystals with few anions or none in our tests, it missed measured formation enthalpies by 0.05 eV per atom and volumes by 1.5% on average. Its competing phases and elements may have used any of our builds. Put on one zero, their energies agreed within 0.13 meV per atom in nine of ten, but about one magnetic run in fifty ended in another state."}, "notes": ["A learned potential took the relaxation's first steps, and DFT finished it. No distortion of lower symmetry was looked for, except any that an order of spins or orbitals brings, so the crystal may be unstable against one.", "The hull is built from a list of measured and predicted phases of these elements, in the same method. Most of those were relaxed by a learned potential and then loosely by DFT, which in a few left the potential's cell as it was.", "In our tests the cohesive energies of 22 transition metals missed by 0.4 eV per atom on average, and a compound carries its elements' errors in proportion.", "The states at the Fermi level are averaged over about 0.1 eV.", "A label such as Ni1 counts that element's sites, in the structure's order.", "The formation energy is relative to hcp Sc (ferromagnetic in r²SCAN, unlike the real metal; the moments lower that metal by about 40 meV per Sc atom), ferromagnetic fcc Ni and diamond Si.", "Our list of phases has no other structure of this formula, so none was compared."], "structure": {"cell": {"a": 6.535, "c": 3.578}, "sites": [["Sc", "1a", 0, 0, 0], ["Ni", "3j", 0.5348, 0.4652, 0], ["Ni", "3k", 0.2025, 0.7975, 0.5], ["Si", "1c", "1/3", "2/3", 0], ["Si", "3k", 0.8078, 0.1922, 0.5]], "relaxed_in": "r²SCAN", "before_relaxation": {"source": "a calculated one from the Alexandria database", "space_group": "P-6m2", "cell": {"a": 6.602, "c": 3.602}, "sites": [["Sc", "1a", 0, 0, 0], ["Ni", "3j", 0.5352, 0.4648, 0], ["Ni", "3k", 0.2025, 0.7975, 0.5], ["Si", "1c", "1/3", "2/3", 0], ["Si", "3k", 0.8083, 0.1917, 0.5]]}}, "values": {"formation_energy_eV_per_atom": -0.674, "energy_above_hull_meV_per_atom": 0, "cohesive_energy_eV_per_atom": 5.28, "band_gap_eV": 0.0, "states_at_fermi_level_per_eV_per_atom": 0.47, "unenhanced_sommerfeld_coefficient_mJ_per_K2_per_mol_of_atoms": 1.11, "density_g_per_cm3": 6.39, "volume_Å3_per_atom": 12.03, "magnetic_order": "none", "dimensions_of_bonding": 3, "is_polar": false, "nearest_neighbours_Å": {"Ni–Si": 2.24, "Sc–Si": 2.82}, "neighbours": {"Sc": "6 Si at 2.82 Å, 6 Ni at 2.91 Å and 2 Sc at 3.58 Å [6 more Ni at 3.29 Å]", "Ni1": "5 Si (1 at 2.28 and 4 at 2.37 Å) and 6 Ni (2 at 2.59 and 4 at 2.69 Å)", "Ni2": "4 Si (2 at 2.24 and 2 at 2.32 Å), 6 Ni (2 at 2.56 and 4 at 2.69 Å) and 2 Sc at 2.91 Å [distorted cuboctahedron]", "Si1": "9 Ni (3 at 2.28 and 6 at 2.32 Å) [tricapped trigonal prism]", "Si2": "6 Ni (2 at 2.24 and 4 at 2.37 Å), 2 Si at 2.77 Å and 2 Sc at 2.82 Å"}, "lowest_mixture_of_other_formulas": [{"formula": "Ni2Si", "space_group": "Pnma", "share_of_atoms": 0.545, "formation_energy_eV_per_atom": -0.529, "structure_is_from": "the Materials Project"}, {"formula": "ScNi2Si2", "space_group": "I4/mmm", "share_of_atoms": 0.455, "formation_energy_eV_per_atom": -0.806, "structure_is_from": "the Materials Project"}], "energy_above_that_mixture_meV_per_atom": -19}, "notes_on_the_results": {"notes": ["The relaxed crystal is itself among the listed phases, one from Alexandria.", "No lower state came from starting with parallel spins."]}, "run_times": {"relaxation_and_ground_state": ["The learned potential PET-OMat, first guess at the structure, which DFT may not use (11 atoms): 9 s on 4 vCPUs (AMD EPYC).", "r²SCAN single point, 5 runs (11 atoms): from 11 s (360 k-points, light settings) to 22 s (360 k-points, spin-polarised, light settings) on 4 vCPUs (AMD EPYC), summing to 86 s.", "r²SCAN relaxation, 2 runs (11 atoms): 10 s (396 k-points, 6 steps) and 14 s (896 k-points, 4 steps) on 16 vCPUs (AMD EPYC).", "r²SCAN single point with band energies (11 atoms, 396 k-points, bands at 148 k-points): 10 s on 16 vCPUs (AMD EPYC).", "Together these used 15 vCPU-minutes."]}}